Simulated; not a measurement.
{"material": "amorphous Zr₅₂Al₂₄Si₁₉Hf₅ oxynitride with 36% N", "family": "amorphous high-κ oxides", "design": {"base": "Zr", "second": "Hf", "second_percent": 5, "third": "Al", "third_percent": 24, "fourth": "Si", "fourth_percent": 19, "nitrogen": 36}, "nominal_atomic_percent": {"Al": 9.25, "Hf": 1.93, "N": 22.12, "O": 39.32, "Si": 7.33, "Zr": 20.05}, "method": "One cell of this glass, which learned potentials quenched from the melt and DFT then relaxed. One cell's values scatter about the glass's. Springs kept the hot anions from pairing. So fast a quench leaves more disorder than a real glass has, and the composition may really crystallise or unmix. VASP then calculated the cells in r²SCAN+rVV10 at one k-point, without spin. A learned potential proposes how the ions follow a strain or a field, and directions in which it slides are pinned. That can leave one cell's modulus a fifth too high. The moduli are Voigt's averages, an upper bound. Neighbours are counted within 1.32 times the cation's usual distance to its three nearest anions, and their means are over the cations. The mean bond length averages each kind of bond's median. The formation energy is from the elements' crystals and molecules, with no correction. The electrons' responses are plain r²SCAN's. The spectrum is of independent electrons on a finer mesh, with the empty bands raised by HSE06's shift. Tauc's line is fitted where α is 30,000 to 200,000 per cm, and no gap is given where it ends well below the cells' lowest transitions. The index is at 633 nm, from ε∞ in a finite field, with that spectrum's dispersion.", "check_against_measurements": {"summary": "Against measurements on dense films and bulk glasses of oxides and oxynitrides, this method's mean error, and its root-mean-square error in a change, were: density 1% low and 5% (45 cases); Young's modulus 18% low and 21% (29 cases); index 1% high and 3% (34 cases); dielectric constant κ 3% low and 37% (76 cases); Tauc gap 13% low and 23% (31 cases, and 1 with no value). Over amorphous materials of all sorts, they were 1% high and 2% for 50 bond lengths, and 1% high and 13% for 53 coordination numbers. No formation energy or thermal conductivity was compared.", "properties": {"density": {"bar": "met", "least_change_taken_as_resolved": "12%"}, "Young's modulus": {"bar": "missed, with an error in a change of 21% (23% among films), against a bar of 11% and 64% for predicting no change", "least_change_taken_as_resolved": "26%"}, "refractive index": {"bar": "missed, with an error in a change of 4.1% among films, against a bar of 3.5% and 19% for predicting no change", "least_change_taken_as_resolved": "7%"}, "dielectric constant κ": {"bar": "missed, with an error in a change of 37% (45% among films), against a bar of 15% and 90% for predicting no change", "least_change_taken_as_resolved": "57%"}, "Tauc gap": {"bar": "missed, with an error in a change of 23%, against a bar of 9% and 39% for predicting no change", "least_change_taken_as_resolved": "26%"}, "mean bond length": {"bar": "missed, with an error in a change of 2.7% among films, against a bar of 2% and 22% for predicting no change", "least_change_taken_as_resolved": "4%"}, "mean coordination number": {"bar": "missed, with an error in a change of 13% (15% among films), against a bar of 10% and 69% for predicting no change", "least_change_taken_as_resolved": "17%"}}}, "known_limit": "In the comparison with measurements, five of nine films with much La or Zr had a calculated κ of 1.6 to 1.8 times the measured one, though two of LaLuO₃ had a third too little. So a rise in κ that comes from adding either may not be real.", "atoms_in_the_cell": {"Al": 9, "Hf": 2, "N": 23, "O": 39, "Si": 8, "Zr": 20}, "density_g_per_cm3": 4.9, "youngs_modulus_gpa": 162.985, "mean_coordination": 5.333, "mean_bond_length_angstrom": 2.033, "formation_energy_ev_per_atom": -2.645, "bulk_modulus_gpa": 132.387, "shear_modulus_gpa": 62.938, "failures": [], "structure_from_the_learned_potential": {"cubic_cell_side_angstrom": 10.704, "positions_angstrom": {"Al": [[2.751, 8.887, 3.081], [1.632, 2.912, 0.447], [8.693, 6.948, 1.111], [9.378, 2.407, 3.541], [9.924, 9.7, 7.053], [7.879, 2.957, 8.222], [3.422, 3.744, 2.5], [9.911, 7.264, 9.129], [1.05, 7.129, 6.359]], "Hf": [[0.308, 4.668, 8.024], [6.912, 0.982, 5.598]], "N": [[3.284, 9.411, 4.826], [1.134, 1.099, 0.512], [3.525, 10.373, 2.055], [8.271, 2.91, 2.152], [1.241, 9.276, 9.893], [6.239, 9.587, 8.902], [5.731, 8.164, 5.338], [2.904, 6.744, 6.312], [5.784, 1.442, 1.375], [8.939, 1.155, 0.217], [1.955, 3.576, 6.96], [10.306, 7.182, 0.253], [8.166, 5.21, 0.789], [0.179, 5.4, 6.19], [0.869, 6.732, 8.425], [9.073, 7.099, 2.905], [5.687, 0.063, 3.881], [7.012, 1.373, 8.017], [7.494, 5.15, 4.579], [8.979, 8.671, 8.37], [1.098, 9.0, 7.159], [1.878, 8.042, 1.49], [10.173, 9.646, 1.443]], "O": [[0.351, 4.221, 0.326], [5.219, 10.619, 6.361], [7.412, 7.479, 10.566], [6.305, 2.882, 5.548], [9.581, 3.213, 8.664], [3.293, 8.009, 8.905], [8.015, 10.172, 6.533], [9.111, 5.743, 8.803], [7.205, 3.455, 9.83], [3.842, 7.404, 3.037], [5.213, 4.258, 2.06], [3.821, 2.028, 3.135], [10.348, 1.224, 2.634], [6.301, 6.672, 2.418], [1.592, 1.694, 4.743], [4.993, 8.26, 0.351], [8.067, 9.55, 3.324], [2.915, 5.327, 1.468], [10.068, 3.575, 4.573], [6.152, 6.859, 8.189], [7.303, 4.396, 7.386], [7.254, 9.901, 0.538], [1.787, 2.712, 9.323], [3.569, 0.2, 9.741], [8.204, 1.282, 4.162], [2.663, 0.651, 7.403], [4.406, 2.594, 8.689], [5.34, 5.312, 10.401], [10.173, 0.397, 8.232], [3.233, 4.607, 4.122], [1.672, 3.149, 2.356], [0.624, 5.425, 3.357], [1.292, 9.95, 3.471], [0.317, 7.637, 4.778], [3.253, 4.865, 8.826], [3.416, 2.997, 0.632], [8.418, 7.515, 5.603], [10.366, 10.223, 5.399], [5.216, 5.296, 6.189]], "Si": [[0.474, 8.605, 0.616], [1.673, 8.222, 8.57], [4.755, 0.774, 2.607], [6.609, 4.447, 5.884], [2.947, 3.344, 8.302], [6.43, 8.802, 10.4], [10.319, 0.58, 1.063], [4.911, 9.647, 5.013]], "Zr": [[10.097, 9.095, 3.645], [4.125, 6.367, 7.912], [7.201, 5.59, 9.469], [7.257, 7.788, 3.876], [4.967, 0.545, 8.256], [0.998, 5.923, 1.546], [8.203, 10.697, 9.165], [1.897, 1.127, 2.763], [3.227, 9.394, 0.239], [4.087, 6.4, 4.816], [7.225, 8.345, 7.095], [5.261, 3.079, 0.118], [7.188, 4.629, 2.571], [9.657, 5.842, 4.58], [1.418, 3.83, 5.004], [1.371, 0.584, 8.991], [9.103, 3.429, 0.256], [4.63, 6.388, 1.339], [7.598, 0.677, 2.051], [1.765, 10.478, 5.695]]}}, "structure_relaxed_by_dft": {"cubic_cell_side_angstrom": 10.681, "positions_angstrom": {"Al": [[2.744, 8.86, 3.07], [1.619, 2.914, 0.439], [8.664, 6.915, 1.13], [9.366, 2.392, 3.538], [9.9, 9.671, 7.036], [7.869, 2.96, 8.188], [3.413, 3.745, 2.466], [9.871, 7.225, 9.115], [1.06, 7.103, 6.362]], "Hf": [[0.348, 4.636, 8.037], [6.906, 0.99, 5.599]], "N": [[3.284, 9.386, 4.807], [1.132, 1.097, 0.497], [3.516, 10.354, 2.048], [8.262, 2.882, 2.146], [1.23, 9.264, 9.887], [6.214, 9.572, 8.874], [5.731, 8.146, 5.312], [2.909, 6.722, 6.326], [5.778, 1.458, 1.361], [8.914, 1.161, 0.205], [1.955, 3.522, 6.914], [10.276, 7.154, 0.261], [8.106, 5.185, 0.827], [0.211, 5.373, 6.197], [0.851, 6.727, 8.419], [9.086, 7.098, 2.91], [5.68, 0.089, 3.859], [6.981, 1.38, 7.99], [7.468, 5.18, 4.568], [8.953, 8.63, 8.346], [1.103, 8.983, 7.144], [1.851, 8.032, 1.51], [10.141, 9.634, 1.445]], "O": [[0.346, 4.216, 0.316], [5.229, 10.574, 6.335], [7.389, 7.453, 10.551], [6.303, 2.893, 5.516], [9.58, 3.177, 8.613], [3.276, 7.994, 8.909], [8.029, 10.179, 6.558], [9.114, 5.666, 8.854], [7.201, 3.462, 9.793], [3.838, 7.387, 3.022], [5.186, 4.245, 2.01], [3.807, 2.038, 3.102], [10.335, 1.228, 2.617], [6.279, 6.623, 2.435], [1.596, 1.68, 4.715], [4.983, 8.243, 0.359], [8.035, 9.523, 3.335], [2.904, 5.322, 1.452], [10.046, 3.587, 4.542], [6.146, 6.869, 8.167], [7.306, 4.41, 7.36], [7.244, 9.881, 0.531], [1.75, 2.718, 9.286], [3.575, 0.218, 9.75], [8.209, 1.271, 4.18], [2.7, 0.628, 7.397], [4.388, 2.613, 8.668], [5.283, 5.292, 10.304], [10.16, 0.385, 8.225], [3.255, 4.6, 4.091], [1.661, 3.153, 2.344], [0.662, 5.424, 3.384], [1.291, 9.923, 3.469], [0.316, 7.618, 4.802], [3.132, 4.87, 8.802], [3.393, 2.988, 0.61], [8.415, 7.504, 5.61], [10.352, 10.208, 5.389], [5.202, 5.293, 6.188]], "Si": [[0.454, 8.58, 0.624], [1.653, 8.212, 8.565], [4.747, 0.783, 2.581], [6.6, 4.46, 5.866], [2.925, 3.334, 8.263], [6.413, 8.782, 10.373], [10.285, 0.582, 1.046], [4.915, 9.63, 4.972]], "Zr": [[10.069, 9.077, 3.649], [4.113, 6.35, 7.932], [7.179, 5.596, 9.436], [7.256, 7.731, 3.878], [4.918, 0.535, 8.221], [0.989, 5.916, 1.56], [8.176, 10.679, 9.125], [1.895, 1.117, 2.747], [3.21, 9.368, 0.236], [4.09, 6.401, 4.814], [7.192, 8.347, 7.071], [5.235, 3.071, 0.069], [7.142, 4.556, 2.59], [9.655, 5.82, 4.606], [1.437, 3.819, 4.968], [1.361, 0.597, 8.98], [9.075, 3.433, 0.227], [4.631, 6.366, 1.325], [7.565, 0.657, 2.065], [1.776, 10.455, 5.681]]}}, "run_times": ["melt and quench on the learned potential PET-MAD-S 1.6, 6 runs (96 to 104 atoms): 3,277 to 5,181 s each on 4 vCPUs (Intel Xeon).", "r²SCAN+rVV10 relaxation in VASP, 6 runs (96 to 104 atoms): 198 to 583 s each on 16 vCPUs (AMD EPYC, Intel Xeon).", "r²SCAN response to a field in VASP, 4 runs (96 to 104 atoms): 1,049 to 1,857 s each on 16 vCPUs (AMD EPYC, Intel Xeon).", "r²SCAN+rVV10 force constants in VASP, 4 runs (96 to 104 atoms): 380 to 718 s each on 16 vCPUs (AMD EPYC).", "r²SCAN+rVV10 elastic constants in VASP, 6 runs (96 to 104 atoms): 593 to 1,120 s each on 16 vCPUs (AMD EPYC, Intel Xeon).", "HSE06 levels in VASP, 4 runs (96 to 104 atoms): 141 to 292 s each on 16 vCPUs (AMD EPYC, Intel Xeon).", "r²SCAN optical spectrum in VASP, 4 runs (96 to 104 atoms): 459 to 1,352 s each on 16 vCPUs (AMD EPYC, Intel Xeon)."]}